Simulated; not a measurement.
{"formula": "NiPd5Cu4", "space_group": "P4/mmm", "property": "magnetic ground state among collinear orders", "method": {"name": "r²SCAN", "program": "dft", "known_error": "On metals of V to Ni other than oxides and halides in our tests, it told rightly whether a magnet has a net moment or is an antiferromagnet in 82 of 96, made strong magnets' net moments 14% too large on average, and gave moments to 13 of 22 that have no magnetic order. Its competing phases and elements may have used any of our builds. Put on one zero, their energies agreed within 0.13 meV per atom in nine of ten, but about one magnetic run in fifty ended in another state."}, "notes": ["The moments are spins alone, and a site's is that within a sphere whose radius is about 0.4 of its atom's shortest bond.", "A label such as Pd2 counts that element's sites, in the structure's order.", "Plain r²SCAN's moments in the antiferromagnetic metals that we tested were about right where the measured ones are large, but 1 to 2 μB too high where those are about 2 μB or less. Plain r²SCAN also gives moments, small or large, to many metals that have no magnetic order."], "caution": "Some of these results are doubtful; see the notes after them.", "values": {"magnetic_order": "antiferromagnetic", "kind_of_order_is_decided_in_this_method": false, "net_moment_μB_per_formula_unit": 0.0, "site_moments_μB": {"Ni": [1.11, -1.11], "Pd2": [0.2, -0.2], "Cu1": [0.04, -0.04]}, "list_of_orders": [{"order": "parallel spins", "energy_meV_per_magnetic_atom": 0}, {"order": "the ground state's order (spins opposed in none of the Ni–Ni pairs at 2.97 Å, none at 4.20 Å and all at 14.95 Å)", "energy_meV_per_magnetic_atom": 2.8}, {"order": "spins opposed in half of the Ni–Ni pairs at 2.97 Å, half at 4.20 Å and none at 14.95 Å", "energy_meV_per_magnetic_atom": 22}, {"order": "spins opposed in 1/4 of the Ni–Ni pairs at 2.97 Å, half at 4.20 Å and none at 14.95 Å", "energy_meV_per_magnetic_atom": 61}, {"order": "spins opposed in all of the Ni–Ni pairs at 2.97 Å, none at 4.20 Å and all at 14.95 Å", "energy_meV_per_magnetic_atom": 93}]}, "structure": {"cell": {"a": 2.961, "c": 15.032}, "sites": [["Ni", "1a", 0, 0, 0], ["Pd", "1d", 0.5, 0.5, 0.5], ["Pd", "2h", 0.5, 0.5, 0.0981], ["Pd", "2h", 0.5, 0.5, 0.2993], ["Cu", "2g", 0, 0, 0.1997], ["Cu", "2g", 0, 0, 0.3999]], "relaxed_in": "r²SCAN", "starting_structure": "a calculated one from the Alexandria database"}, "ground_state": {"method": "r²SCAN", "program": "dft", "energy_above_hull_meV_per_atom": 10}, "notes_on_the_results": {"notes": ["By their coarse meshes of k-points, the list's energies can be several meV off.", "The magnetic order is undecided, since the lowest states are too close to rank with confidence. One of them has a net moment of 1.6 μB per formula unit, and the values are for another. Spins are parallel out to 14.80 Å, and opposed in all of the Ni–Ni pairs at 15.03 Å and in none at 15.10 Å. The spins form alternating (001) layers, 15.0 Å apart.", "This is the lowest state found from nine collinear starts. The list's distances and energies, per Ni, are from rougher runs with fewer k-points, on the structure relaxed from parallel spins. With the two compared states relaxed and with the full k-points, this state lies 0.3 meV per Ni below parallel spins. The list leaves out further states, from +78 up."]}}